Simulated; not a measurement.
{"material": "amorphous SiO₂/largely crystalline HfO₂ with an oxide layer of 50% Nb and 50% Tm, at 10.9×10¹⁴ cations/cm²", "family": "thinner and thicker dipole layers between amorphous silica and largely crystalline hafnia", "design": {"dopant": "Nb", "codopant": "Tm", "share": 50, "cations": 12}, "added_cations_1e14_per_cm2": {"Nb": 5.44, "Tm": 5.44}, "method": "Learned potentials made this structure. NEP89 quenched the two films, and PET-MAD relaxed them, and then, with every mass set to 25 u, melted the middle of the stack at 5000 K, held it at 3200 K for 4.5 ps, cooled it to 1400 K in 9 ps and then to 100 K, and relaxed it. r²SCAN in our DFT code at 500 eV (PAW, Γ point, dipole correction) then relaxed it for up to 12 steps, towards 0.12 eV/Å. Atoms tagged 0 stayed where the potentials put them, and those tagged 2 moved as one body. The undoped stacks' and crystalline oxides' values were calculated beforehand in our DFT code, with the same PAW files. A threshold shift is the vacuum step of a blank, which is the same stack with a layer of HfO₂, less this stack's. The learned potential is poor for open 4f shells, so it melted Lu in place of Tm, and only the DFT relaxation tells the two apart. There Tm is trivalent, with its 4f electrons held in the core, so their levels are left out of the gap. The blank's layer has as many cations as this one. What HSE06 adds to the blank is taken from a blank with eight. No cell was tested for whether bonds still join the silica to the hafnia.", "check_against_measurements": "At this dose the method failed its check. With La, Al and Y, mean shifts from the blank were 0.37 V off, where predicting no shift gives 0.29, though the three came out in the measured order. From the stack with no layer, which wasn't the check's zero, they were 0.20 V off. The measured values were interpolated or scaled from other doses, and the other elements and quantities are unchecked at this one. No measured shift was compared for Nb. No measured shift was compared for Tm.", "limits": "There is no silicon channel, gate metal or fixed charge, and the layer was put at the interface by hand. The potentials have no explicit long-range electrostatics. PET-MAD's energies favour large dipoles more than r²SCAN's do, so it probably exaggerates differences between layers. The slab's free faces can set its gap. The melt's height is fixed by an assumed volume for each oxide, which the added thickness mostly repeats.", "note": "This is one small glass. Its step scatters from glass to glass by 0.6 to 1.2 V, depending on the layer, so only the mean of many is a prediction. A state's shares are as our DFT code divides it among the atoms, and another division would give other shares.", "caution": "Some of these results are doubtful; see the notes after them.", "zero_of_the_shifts": "The blank only adds HfO₂ to HfO₂, which should shift nothing, yet its vacuum step lies 0.41 ± 0.05 V from that of the stack with no layer, for an unknown cause. So the zero of these shifts is unsure by about that much, and those from the blank were mostly more negative than the measured ones. This layer's mean shift is negative from the blank and positive from the stack with no layer, so the calculation doesn't show which way it moves a threshold.", "threshold_shift_of_all_cells_V": {"mean": -0.107, "standard_error": 0.078, "cells": 128, "mean_from_the_stack_with_no_layer": 0.303}, "r2SCAN": {"vacuum_step_hafnia_less_silica_eV": -1.659, "slab_gap_eV": 2.936, "highest_filled_state_shares": {"O": 0.95, "Si": 0.04, "Hf": 0.0, "Nb": 0.0, "Tm": 0.01}, "lowest_empty_state_shares": {"O": 0.31, "Si": 0.0, "Hf": 0.04, "Nb": 0.65, "Tm": 0.0}, "threshold_shift_V": -0.219, "largest_force_left_eV_per_angstrom": 0.086, "dopants": {"Nb": {"effective_coordination_number": 4.53, "oxygen_bond_angstrom": 1.919, "share_of_its_oxygens_on_Si": 0.27, "share_of_its_oxygens_on_Hf": 0.38}, "Tm": {"effective_coordination_number": 5.89, "oxygen_bond_angstrom": 2.235, "share_of_its_oxygens_on_Si": 0.24, "share_of_its_oxygens_on_Hf": 0.55}}, "Si_O_Si_bridges": 41, "oxygens_on_one_Si": 14, "O_O_bonds": 0}, "structure_from_the_learned_potentials": {"cell_angstrom": [10.5, 10.5, 31.0], "elements": "O O O O O O Si O O O O Si O Si O O O O O O Si Si O O O Si O O Si Si O O Si O O O Si Si O O O Si O Si O Si O O O O O Si Si Si O O Si Si O Si O Si O Si O O O Si O O O Si O O O Hf O O O Hf Hf Hf O O O Hf Hf O O O O O O O O O O O Hf O O Hf O Hf O Hf O O Hf Hf O O Hf O O Hf Hf Hf O O O O O Hf Hf Hf O O O O O O Hf O O O Hf Hf O O Hf Hf O O Nb O Tm O O O O O Tm O Nb Nb O O O O O O O O O Tm O Nb O Tm O O Tm O Nb O O Tm Nb O", "tags": "100011010110110101000100011010111101001101001011100110001101101100100010121122221211212212122221111112212112212121122112222121111212211211122212111111111111111111111111111111111111", "positions_angstrom": [[9.135, 1.194, 20.132], [0.661, 9.747, 8.26], [6.392, 0.08, 5.995], [7.056, 6.276, 7.885], [7.274, 10.191, 12.767], [6.726, 4.29, 9.861], [3.548, 4.322, 8.507], [4.932, 0.773, 13.231], [1.014, 5.761, 5.637], [1.553, 9.61, 10.843], [6.339, 6.998, 13.035], [2.032, 4.522, 5.936], [3.991, 6.532, 11.929], [6.559, 9.373, 10.006], [0.21, 8.219, 6.142], [8.938, 2.254, 9.601], [8.786, 9.761, 6.985], [3.438, 5.255, 9.814], [6.623, 9.384, 8.409], [3.448, 2.837, 9.154], [7.683, 5.137, 8.816], [5.195, 7.595, 12.055], [4.848, 4.446, 7.538], [6.923, 8.059, 6.06], [3.56, 4.6, 5.284], [10.354, 5.785, 9.538], [4.898, 4.083, 11.724], [0.083, 6.417, 8.049], [1.495, 10.448, 9.517], [8.781, 2.547, 8.009], [8.124, 9.523, 10.418], [2.307, 4.47, 12.243], [4.455, 9.871, 14.032], [4.534, 8.847, 12.767], [0.452, 0.403, 5.882], [10.208, 3.082, 11.772], [10.4, 6.648, 6.438], [6.131, 1.59, 6.562], [0.348, 4.207, 9.616], [1.162, 2.009, 13.694], [1.228, 3.154, 5.487], [7.808, 1.878, 16.606], [7.602, 1.926, 7.122], [0.953, 1.858, 6.448], [0.484, 6.657, 10.779], [5.069, 4.354, 5.931], [8.76, 5.854, 9.801], [5.874, 8.015, 10.624], [6.705, 2.266, 11.825], [2.431, 1.623, 7.058], [10.278, 2.245, 7.502], [10.406, 2.718, 10.173], [6.148, 0.769, 12.137], [3.51, 1.493, 8.25], [5.62, 2.829, 5.611], [5.017, 1.381, 7.716], [8.604, 9.58, 11.967], [6.503, 3.856, 11.464], [8.871, 6.285, 5.952], [3.65, 5.053, 11.424], [0.934, 1.496, 9.927], [7.275, 6.494, 6.293], [8.964, 7.93, 12.196], [10.451, 7.169, 12.245], [2.263, 4.556, 7.548], [8.531, 4.134, 7.878], [5.768, 0.137, 10.672], [10.399, 9.663, 6.814], [6.222, 5.468, 5.538], [3.064, 0.186, 9.059], [9.808, 0.017, 12.324], [7.186, 9.444, 6.874], [0.473, 9.219, 21.903], [4.079, 10.216, 25.704], [4.133, 3.877, 21.68], [9.367, 8.009, 21.547], [9.315, 2.569, 23.702], [7.575, 7.776, 25.658], [7.581, 10.218, 25.706], [5.826, 3.817, 25.286], [5.711, 2.498, 21.555], [7.578, 1.158, 24.181], [4.761, 5.002, 18.091], [7.578, 1.928, 22.11], [4.077, 2.523, 25.653], [9.975, 7.934, 18.142], [4.081, 6.403, 24.18], [9.328, 0.039, 23.892], [1.172, 2.023, 19.901], [4.076, 4.966, 25.712], [0.494, 6.632, 21.944], [2.321, 2.563, 23.701], [0.581, 4.963, 25.716], [9.323, 7.817, 23.7], [5.83, 0.04, 23.889], [6.04, 0.804, 20.172], [7.785, 5.276, 17.95], [2.172, 6.246, 14.634], [2.377, 2.841, 21.467], [7.665, 6.617, 22.014], [6.217, 4.062, 20.348], [5.831, 9.068, 25.278], [5.824, 2.566, 23.698], [4.364, 5.316, 20.142], [7.576, 4.968, 25.716], [9.451, 2.627, 21.607], [8.17, 8.869, 17.781], [0.571, 2.521, 25.656], [9.325, 3.818, 25.29], [6.239, 4.73, 16.733], [5.83, 5.287, 23.896], [3.992, 1.322, 21.987], [7.578, 6.406, 24.186], [3.596, 1.969, 19.571], [9.054, 4.287, 20.596], [2.332, 9.065, 25.279], [0.582, 6.4, 24.183], [7.848, 10.312, 19.392], [8.232, 7.796, 14.723], [2.337, 7.812, 23.694], [7.571, 2.524, 25.659], [4.085, 7.774, 25.652], [9.329, 5.29, 23.904], [0.444, 5.308, 20.26], [4.078, 1.154, 24.178], [7.593, 5.512, 19.95], [10.369, 6.913, 16.493], [10.006, 5.793, 13.091], [0.563, 1.356, 22.134], [0.586, 7.771, 25.65], [0.683, 3.918, 21.792], [2.33, 5.285, 23.893], [9.329, 9.069, 25.284], [2.41, 4.544, 19.98], [9.674, 9.31, 19.76], [0.579, 10.212, 25.709], [0.496, 0.187, 20.474], [5.869, 7.889, 21.614], [2.267, 9.788, 20.016], [2.326, 0.037, 23.89], [0.577, 1.153, 24.183], [2.327, 3.816, 25.286], [9.259, 6.761, 19.821], [5.831, 7.815, 23.694], [3.274, 5.728, 15.95], [0.272, 10.297, 14.98], [1.358, 8.281, 15.301], [2.526, 4.178, 16.484], [5.48, 9.56, 15.229], [9.193, 2.684, 16.843], [1.057, 9.1, 17.519], [1.138, 1.688, 16.745], [2.345, 8.024, 21.53], [8.395, 0.943, 15.366], [2.667, 8.396, 18.439], [4.214, 0.238, 19.992], [3.027, 7.496, 16.79], [2.872, 9.804, 14.423], [7.456, 4.733, 12.422], [0.31, 4.556, 18.383], [6.544, 2.851, 16.374], [4.424, 9.252, 21.314], [7.349, 0.799, 17.707], [1.125, 7.33, 19.37], [5.004, 5.464, 15.327], [7.464, 9.468, 15.735], [7.794, 5.224, 15.249], [10.496, 1.577, 15.387], [7.49, 9.07, 21.063], [9.638, 4.858, 16.602], [4.174, 9.717, 18.412], [5.975, 6.718, 19.992], [1.938, 3.09, 18.215], [4.166, 6.606, 21.996], [7.953, 6.267, 13.677], [10.416, 3.768, 14.838], [3.493, 7.186, 19.58], [1.311, 10.275, 12.79], [0.732, 3.811, 13.129], [0.884, 8.127, 13.14]]}, "structure_after_r2SCAN": {"cell_angstrom": [10.5, 10.5, 31.0], "elements": "O O O O O O Si O O O O Si O Si O O O O O O Si Si O O O Si O O Si Si O O Si O O O Si Si O O O Si O Si O Si O O O O O Si Si Si O O Si Si O Si O Si O Si O O O Si O O O Si O O O Hf O O O Hf Hf Hf O O O Hf Hf O O O O O O O O O O O Hf O O Hf O Hf O Hf O O Hf Hf O O Hf O O Hf Hf Hf O O O O O Hf Hf Hf O O O O O O Hf O O O Hf Hf O O Hf Hf O O Nb O Tm O O O O O Tm O Nb Nb O O O O O O O O O Tm O Nb O Tm O O Tm O Nb O O Tm Nb O", "tags": "100011010110110101000100011010111101001101001011100110001101101100100010121122221211212212122221111112212112212121122112222121111212211211122212111111111111111111111111111111111111", "positions_angstrom": [[9.606, 1.224, 19.832], [0.661, 9.747, 8.26], [6.392, 0.08, 5.995], [7.056, 6.276, 7.885], [7.446, 10.18, 12.736], [6.74, 4.277, 9.843], [3.548, 4.322, 8.507], [5.116, 0.784, 13.218], [1.014, 5.761, 5.637], [1.597, 9.533, 10.782], [6.52, 7.019, 12.964], [2.032, 4.522, 5.936], [4.144, 6.52, 11.909], [6.654, 9.362, 9.996], [0.21, 8.219, 6.142], [8.946, 2.239, 9.598], [8.786, 9.761, 6.985], [3.532, 5.277, 9.793], [6.623, 9.384, 8.409], [3.448, 2.837, 9.154], [7.683, 5.137, 8.816], [5.346, 7.585, 12.018], [4.848, 4.446, 7.538], [6.923, 8.059, 6.06], [3.56, 4.6, 5.284], [10.373, 5.754, 9.512], [4.997, 4.054, 11.728], [0.083, 6.417, 8.049], [1.505, 10.423, 9.496], [8.781, 2.547, 8.009], [8.232, 9.496, 10.371], [2.429, 4.446, 12.136], [4.657, 9.874, 13.987], [4.698, 8.852, 12.721], [0.452, 0.403, 5.882], [10.25, 3.058, 11.753], [10.4, 6.648, 6.438], [6.131, 1.59, 6.562], [0.363, 4.176, 9.586], [1.36, 1.971, 13.55], [1.228, 3.154, 5.487], [8.082, 1.896, 16.426], [7.602, 1.926, 7.122], [0.953, 1.858, 6.448], [0.59, 6.635, 10.691], [5.069, 4.354, 5.931], [8.782, 5.834, 9.802], [5.98, 7.997, 10.576], [6.853, 2.268, 11.808], [2.431, 1.623, 7.058], [10.278, 2.245, 7.502], [10.421, 2.692, 10.152], [6.319, 0.772, 12.12], [3.51, 1.493, 8.25], [5.62, 2.829, 5.611], [5.017, 1.381, 7.716], [8.758, 9.565, 11.902], [6.597, 3.844, 11.444], [8.871, 6.285, 5.952], [3.784, 5.055, 11.386], [0.946, 1.462, 9.933], [7.275, 6.494, 6.293], [9.135, 7.919, 12.138], [10.626, 7.164, 12.162], [2.263, 4.556, 7.548], [8.531, 4.134, 7.878], [5.897, 0.135, 10.676], [10.399, 9.663, 6.814], [6.222, 5.468, 5.538], [3.064, 0.186, 9.059], [9.965, 0.0, 12.248], [7.186, 9.444, 6.874], [0.945, 9.258, 21.631], [4.553, 10.241, 25.415], [4.598, 3.891, 21.423], [9.854, 8.039, 21.278], [9.79, 2.595, 23.413], [8.049, 7.801, 25.369], [8.055, 10.244, 25.417], [6.3, 3.842, 24.997], [6.174, 2.509, 21.264], [8.052, 1.184, 23.892], [5.038, 5.002, 17.826], [8.048, 1.943, 21.815], [4.551, 2.548, 25.364], [10.397, 7.974, 17.93], [4.556, 6.428, 23.891], [9.802, 0.064, 23.603], [1.652, 2.053, 19.631], [4.55, 4.992, 25.423], [0.961, 6.659, 21.673], [2.796, 2.588, 23.412], [1.056, 4.988, 25.427], [9.797, 7.842, 23.412], [6.304, 0.065, 23.6], [6.504, 0.815, 19.921], [8.135, 5.29, 17.745], [2.53, 6.263, 14.417], [2.836, 2.871, 21.205], [8.129, 6.627, 21.731], [6.662, 4.084, 20.076], [6.305, 9.094, 24.989], [6.298, 2.592, 23.409], [4.805, 5.336, 19.893], [8.05, 4.993, 25.427], [9.923, 2.642, 21.312], [8.6, 8.896, 17.586], [1.046, 2.546, 25.368], [9.799, 3.843, 25.002], [6.586, 4.75, 16.521], [6.304, 5.313, 23.607], [4.449, 1.339, 21.695], [8.052, 6.432, 23.897], [4.099, 2.002, 19.276], [9.528, 4.29, 20.297], [2.806, 9.09, 24.99], [1.056, 6.426, 23.894], [8.297, 10.335, 19.159], [8.405, 7.754, 14.658], [2.812, 7.837, 23.405], [8.045, 2.55, 25.37], [4.559, 7.799, 25.363], [9.804, 5.316, 23.615], [0.907, 5.32, 19.997], [4.552, 1.179, 23.89], [8.042, 5.533, 19.738], [10.721, 6.905, 16.312], [10.185, 5.785, 13.0], [1.035, 1.377, 21.846], [1.061, 7.796, 25.361], [1.138, 3.937, 21.533], [2.804, 5.31, 23.604], [9.803, 9.095, 24.995], [2.862, 4.568, 19.745], [10.127, 9.339, 19.528], [1.054, 10.237, 25.42], [0.971, 0.216, 20.184], [6.33, 7.914, 21.328], [2.754, 9.835, 19.766], [2.8, 0.062, 23.601], [1.051, 1.178, 23.894], [2.802, 3.842, 24.997], [9.718, 6.772, 19.557], [6.305, 7.841, 23.405], [3.645, 5.667, 15.688], [0.482, 10.269, 14.898], [1.686, 8.231, 15.146], [2.933, 4.055, 16.077], [5.699, 9.541, 15.158], [9.465, 2.673, 16.741], [1.489, 9.12, 17.306], [1.439, 1.7, 16.61], [2.808, 8.052, 21.237], [8.643, 1.036, 15.134], [3.12, 8.408, 18.177], [4.676, 0.259, 19.702], [3.384, 7.413, 16.593], [3.077, 9.817, 14.368], [7.579, 4.736, 12.354], [0.808, 4.57, 18.121], [6.8, 2.852, 16.25], [4.914, 9.279, 21.026], [7.649, 0.741, 17.463], [1.58, 7.382, 19.153], [5.385, 5.475, 15.085], [7.731, 9.531, 15.566], [8.122, 5.164, 15.096], [10.76, 1.562, 15.282], [7.957, 9.087, 20.814], [9.957, 4.863, 16.466], [4.643, 9.704, 18.143], [6.421, 6.737, 19.711], [2.462, 3.127, 17.943], [4.635, 6.628, 21.726], [8.149, 6.268, 13.553], [10.682, 3.75, 14.745], [3.941, 7.221, 19.348], [1.482, 10.277, 12.707], [0.886, 3.775, 13.018], [1.071, 8.109, 13.047]]}, "notes_on_the_results": {"known_limit": "Where our DFT code holds a lanthanide's 4f shell in the core, it uses pslibrary's PAW files with an added f projector. That projector was set by agreement with VASP, so a repeat in VASP isn't wholly independent. "}, "run_times": ["melt and quench of 2 cells with the learned potential PET-MAD, 64 runs (180 atoms): 2,581 to 5,042 s each on 4 vCPUs (AMD EPYC, Intel Xeon).", "r²SCAN relaxation in our DFT code, 128 runs (180 atoms): 157 to 736 s each on 16 vCPUs (AMD EPYC, Intel Xeon).", "HSE06 single point in our DFT code, 4 runs (180 atoms): 952 to 1,019 s each on 16 vCPUs (AMD EPYC)."]}